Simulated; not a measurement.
{"formula": "Rb2VO(P2O7)", "space_group": "P2_12_12_1", "property": "effective masses", "method": {"name": "r²SCAN+U without spin–orbit coupling or phonons, as the bare bands' conductivity masses, averaged over each edge's carriers at 300 K", "program": "The DFT code and BoltzTraP2 26.3.1"}, "notes": ["A carrier's mass is the harmonic mean over directions.", "The distance to the next band is the least at one k-point, among the states within 0.1 eV of the edge.", "A density-of-states mass is that of one band with both spins which would hold as many carriers.", "The moments are held in their order, which a real crystal may have lost at 300 K. Another order, even of nearly the same energy, can halve or double a heavy mass.", "Values are capped at 50 mₑ. A heavier mass is only rough, and the interpolation's noise can make it far too light.", "These masses can depend strongly on the U, and with the same U two codes differed by a quarter in one of our tests. Real carriers in such a crystal may hop as small polarons, which are left out.", "Coordinates of k are in the reciprocal axes of the conventional cell.", "The remaining notes are on the crystal's structure and ground state.", "r²SCAN+U can choose the wrong magnetic order, or give one to a crystal that really has none.", "A U can give moments to a compound with one d electron that really has none, as it does the metal SrVO₃, and VO₂, whose ions really pair."], "caution": "Some of these results are doubtful; see the notes after them.", "structure": {"cell": {"a": 7.078, "b": 9.113, "c": 12.975}, "sites": [["Rb", "4a", 0.2269, 0.1702, 0.4079], ["Rb", "4a", 0.2285, 0.6085, 0.5912], ["V", "4a", 0.2471, 0.2414, 0.8081], ["P", "4a", 0.0056, 0.0282, 0.6521], ["P", "4a", 0.088, 0.0118, 0.1627], ["O", "4a", 0.0104, 0.6591, 0.3197], ["O", "4a", 0.0289, 0.9248, 0.0712], ["O", "4a", 0.055, 0.5609, 0.9553], ["O", "4a", 0.0542, 0.1694, 0.7123], ["O", "4a", 0.0908, 0.9254, 0.2647], ["O", "4a", 0.1335, 0.4379, 0.7834], ["O", "4a", 0.1765, 0.195, 0.9204], ["O", "4a", 0.1954, 0.9299, 0.6494]], "relaxed_in": "r²SCAN+U (U = 1 eV on V)", "starting_structure": "a measured one from the Crystallography Open Database"}, "values": {"electron_mass_mₑ": "over 50", "electron_masses_by_direction_mₑ": {"along b": 42, "along a": "over 50", "along c": "over 50"}, "electron_density_of_states_mass_mₑ": 15, "effective_density_of_conduction_states_at_300_K_per_cm3": 1.5e+21, "conduction_bottom_at": "zone-boundary point k = (0, 0.5, 0.5)", "distance_to_the_next_conduction_band_of_its_spin_eV": 0.0, "distance_to_the_conduction_bottom_of_the_other_spin_eV": 0.71, "hole_mass_mₑ": 28, "hole_masses_by_direction_mₑ": {"along b": 11, "along a": "over 50", "along c": "over 50"}, "hole_density_of_states_mass_mₑ": 11, "effective_density_of_valence_states_at_300_K_per_cm3": 9.2e+20, "valence_top_at": "Γ", "distance_to_the_next_valence_band_of_its_spin_eV": 0.0, "distance_to_the_valence_top_of_the_other_spin_eV": 1.43}, "ground_state": {"method": "r²SCAN+U", "program": "dft", "energy_above_hull_meV_per_atom": 0, "magnetic_order": "ferromagnetic", "kind_of_order_is_decided_in_this_method": false}, "notes_on_the_results": {"notes": ["Electrons, whose edge lies at the zone-boundary point k = (0, 0.5, 0.5): 42.4 mₑ along b, 51 along a and 140 along c, with a harmonic mean of 60. Their density-of-states mass, that of one band with both spins which would hold as many carriers as all their valleys do, is 15.3 mₑ. Two bands of one spin meet at the edge, to within 5 meV. The other spin's edge lies about 0.71 eV higher.", "Holes, whose edge lies at Γ: 11.2 mₑ along b, 53 along a and 1400 along c, with a harmonic mean of 27.5. Their density-of-states mass, that of one band with both spins which would hold as many carriers as all their valleys do, is 11.0 mₑ. Two bands of one spin meet at the edge, to within 5 meV. The other spin's edge lies about 1.43 eV lower.", "A check of the slopes at some points suggests that the interpolation makes the holes about 8% too heavy.", "The remaining notes are on the crystal's structure and ground state.", "The magnetic order is undecided, since the lowest states are too close to rank with confidence."], "on_the_method": {"known_error": "We have no test on magnets or on bands as narrow as its electrons' and holes', whose masses depend strongly on the functional and the U, and whose real carriers often hop as small polarons."}}, "run_times": {"this_property": ["r²SCAN+U single point with band energies, 6 runs (52 atoms, 48 k-points, spin-polarised): from 59 s (bands at 2 k-points) to 8.8 min (bands at 320 k-points) on 16 vCPUs, summing to 24 min.", "BoltzTraP2, band interpolation and Boltzmann transport (52 atoms, 12 bands, 59 irreducible k-points): 3 s on 4 vCPUs (AMD EPYC).", "Together these used 6.4 vCPU-hours."]}}